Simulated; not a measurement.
{"formula": "Ba2NiCuSb2", "space_group": "P-6m2", "property": "optical response and colour of a metal", "method": {"name": "r²SCAN+rVV10", "program": "dft", "known_error": "In our tests on 21 metals, its reflectance near 633 nm missed the measured one by 4 percentage points in the median, but by 19 to 28 in copper, TiN and AuAl₂, and in an earlier test by 38 in VN."}, "notes": ["The spectrum is that of independent particles, without local fields or spin–orbit coupling. The free electrons' damping isn't calculated, but taken as 0.1 eV. The transitions between bands are smeared by 0.1 eV, and their lifetimes, which would smooth peaks and dips, are left out.", "A reflectance is a flat surface's at normal incidence, and the colour is that of its mirror reflection in daylight. They and ε are means over polarisations. The film is free-standing and has that mean ε, and the sunlight is AM1.5G. The sphere is far smaller than the wavelength, and a value for a range is a mean over photon energy. The dip is the lowest clear local minimum from 390 to 750 nm, and its place is only rough.", "These are the figures of the magnetic order that is given, and can change much with that order. The plasma energy and colour can be far off if the moments are false.", "The lowest plasmon is taken as the first energy at which ε₁ rises through zero with an ε₂ under 2, or under 5 if that zero is sharp. The strongest peak of energy loss can lie far higher. Over 8 eV ε₁ often grazes zero, so the plasmon can be many eV wide, and another zero could have counted. Its energy hasn't been tested against measurement."], "caution": "The crystal's structure or ground state is in some doubt; see the notes after the results.", "values": {"unscreened_plasma_energy_of_free_electrons_eV": 2.82, "least_unscreened_plasma_energy_over_polarisations_eV": 0.22, "polarisation_of_plasmon_and_onset": "across c", "lowest_plasmon_eV": 11.16, "interband_onset_eV": null, "reflectance_percent": {"450 nm": 26, "550 nm": 38, "633 nm": 35, "650 nm": 35}, "permittivity_at_633_nm": {"ε1": 6.5, "ε2": 9.0}, "dip_in_reflectance": {"wavelength_nm": 480, "reflectance_percent": 24}, "interband_ε2": {"0.5 eV": 15, "0.75 eV": 24, "1 eV": 6.1, "1.25 eV": 5.9, "1.5 eV": 9.1, "2 eV": 9.5, "3 eV": 6.7, "5 eV": 6.8}, "colour_CIELAB": {"L*": 67, "a*": -2, "b*": 14, "C*": 15}, "sunlight_absorbed_by_an_opaque_piece_percent": 61, "daylight_through_a_10_nm_film_percent": 44, "width_of_hyperbolic_range_eV": 0.27, "absorption_of_a_small_sphere_in_water_um2_per_um3": {"400 to 700 nm": 17, "700 to 1350 nm": 9.4}, "mean_interband_ε2_from_800_to_2500_nm": 12}, "structure": {"cell": {"a": 4.465, "c": 9.794}, "sites": [["Ba", "2g", 0, 0, 0.2463], ["Ni", "1c", "1/3", "2/3", 0], ["Cu", "1f", "2/3", "1/3", 0.5], ["Sb", "1d", "1/3", "2/3", 0.5], ["Sb", "1e", "2/3", "1/3", 0]], "relaxed_in": "r²SCAN+rVV10", "starting_structure": "a calculated one from the Open Quantum Materials Database"}, "ground_state": {"method": "r²SCAN+rVV10", "program": "dft", "energy_above_hull_meV_per_atom": 65, "magnetic_order": "ferromagnetic", "kind_of_order_is_decided_in_this_method": false}, "notes_on_the_results": {"notes": ["The free electrons' plasma energy is 2.82 eV (3.5 across c and 0.2 along c). The plasmon is given for light polarised across c, where the crystal conducts best. That polarisation's ε₁ first rises through zero at 1.21 eV, but with an ε₂ of 6.3 that is too damped to count as a plasmon. The lowest zero that is sharp, or has little loss, is the plasmon at 11.16 eV.", "Up to 8 eV, the mean ε₂ of the transitions between bands has local peaks of 32 at 0.7 eV, 11 at 2.1 eV, 8.9 at 3.4 eV and 8.7 at 5.3 eV. For light polarised across c, the ε₂ of the transitions between bands is already over 1 at 0.3 eV, the lowest energy that is looked at, so no onset is given. A clear window, in which it stays under 1 just above the plasmon, is looked for only where the plasmon lies under 5 eV.", "At 633 nm, depending on the polarisation, it reflects 34% across c and 39% along c, a contrast of 5 points.", "Between 0.5 and 5 eV, a small sphere of it in water absorbs with its most prominent peak at 2.41 eV, where its cross-section for each volume is 26 μm² per μm³ and ε is 0.80 + 6.3i for the polarisation that absorbs most. By 5 eV that cross-section has risen further, to 43. The sphere's plasmon needs ε₁ near −3.5 and a small ε₂.", "From 0.79 eV to 1.06 eV the crystal is hyperbolic: ε₁ is negative for one polarisation and positive for another, and in both larger in size than ε₂. The loss matters least at 0.88 eV, where ε is −20 + 13i across c and 13 + 2.8i along c. Its lower end is set by the negative ε₁, and just beyond it ε is −29 + 30i across c. Its upper end is set by the negative ε₁, and just beyond it ε is −6.8 + 6.9i across c.", "The remaining notes are on the crystal's structure and ground state.", "The magnetic order is undecided, since the lowest states are too close to rank with confidence. DFT often gives a metal weak moments that the real one lacks, so this one's may not be real."]}, "run_times": {"this_property": ["r²SCAN+rVV10 single point with independent-particle optics (6 atoms, 605 k-points, 106 bands, k·p interpolation between the k-points, spin-polarised): 2.8 min on 4 vCPUs (AMD EPYC)."]}}